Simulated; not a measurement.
{"formula": "LaInO3", "space_group": "Pnma", "property": "lattice thermal conductivity", "of": {"temperature_K": 300}, "method": {"name": "the phonons' Boltzmann equation with three-phonon, four-phonon and isotope scattering, and wave-like tunnelling between branches, on forces from r²SCAN", "program": "The DFT code, phono3py 4.13 and FourPhonon 1.3, with our own scripts for the force constants", "known_error": "In our test of r²SCAN near 300 K on 44 crystals that are bonded in three dimensions, it lay typically 13% above single crystals' measured values and 50% above polycrystals', and one in ten was off by a factor of 2."}, "notes": ["The conductivity is a mean over directions, for the perfect lattice as it is at 0 K, whether or not that survives to this temperature.", "The force constants were fitted to the forces in 70 randomly displaced supercells, with Born charges found by perturbation theory with r²SCAN.", "The strongest bonds set the cubic forces' share, which says little of a loosely held atom.", "The carriers' medians are weighted by the heat that each mode carries, and that of the free path needn't be the product of the other two. These medians follow whichever modes still carry the heat, so more scattering can raise them.", "Branches are counted from the lowest at each wavevector.", "The phonons' mesh has 315 wavevectors, and a listed mode's share of the heat is that of all its equivalent wavevectors together. The modes nearest Γ also stand for the longer waves that the mesh misses, so their shares, and those of the lowest frequencies, depend on the mesh.", "Tunnelling between branches is in the conductivity, and is left out of the shares of the heat and of the medians. Tunnelling isn't calculated again for any figure in grains, with one isotope or without four-phonon scattering.", "The grains' walls are taken to scatter every phonon.", "Wavevectors q are in the reciprocal axes of the conventional cell.", "The remaining notes are on the crystal's structure and ground state.", "The gap in r²SCAN is typically 20 to 30% too narrow, by our tests."], "caution": "The crystal's structure or ground state is in some doubt; see the notes after the results.", "structure": {"cell": {"a": 5.949, "b": 8.252, "c": 5.734}, "sites": [["La", "4c", 0.0533, 0.25, 0.4845], ["In", "4a", 0, 0, 0], ["O", "4c", 0.4552, 0.25, 0.6129], ["O", "8d", 0.1984, 0.5598, 0.6961]], "relaxed_in": "r²SCAN", "starting_structure": "a measured one from the Crystallography Open Database"}, "values": {"conductivity_W_per_m_K": 4.0, "conductivity_by_axis_W_per_m_K": {"a": 4.0, "b": 3.9, "c": 4.0}, "isotopically_pure_conductivity_W_per_m_K": 4.0, "conductivity_in_100_nm_grains_W_per_m_K": 2.8, "lattice_thermal_diffusivity_mm2_per_s": 1.6, "isochoric_heat_capacity_MJ_per_m3_K": 2.46, "heat_carriers": {"median_free_path_nm": 39, "median_speed_km_per_s": 2.6, "median_lifetime_ps": 12, "percent_of_heat_capacity_that_carries_half_the_heat": 0.49}, "frequency_below_which_heat_is_carried_cm-1": {"50%": 55, "90%": 207}, "percent_of_heat_by_frequency_cm-1": {"0 to 50": 46, "50 to 100": 29, "100 to 150": 9, "150 to 200": 5, "200 to 250": 3, "250 to 300": 2, "300 to 350": 1, "over 350": 5}, "percent_of_heat_by_branch": {"1": 22, "2": 21, "3": 29, "4": 2, "5": 1, "6": 0, "7 to 60": 25}, "modes_that_carry_the_most_heat": [{"branch": 3, "at": "q = (1/7, 0, 0)", "equivalent_wavevectors": 2, "frequency_cm-1": 46, "speed_km_per_s": 5.4, "lifetime_ps": 38, "percent_of_heat": 6.0}, {"branch": 3, "at": "q = (0, 0, 1/9)", "equivalent_wavevectors": 2, "frequency_cm-1": 38, "speed_km_per_s": 5.7, "lifetime_ps": 37, "percent_of_heat": 4.7}, {"branch": 3, "at": "q = (0, 1/5, 1/9)", "equivalent_wavevectors": 4, "frequency_cm-1": 57, "speed_km_per_s": 5.2, "lifetime_ps": 18, "percent_of_heat": 4.0}, {"branch": 3, "at": "q = (1/7, 1/5, 0)", "equivalent_wavevectors": 4, "frequency_cm-1": 66, "speed_km_per_s": 5.3, "lifetime_ps": 14, "percent_of_heat": 3.5}, {"branch": 3, "at": "q = (0, 1/5, 0)", "equivalent_wavevectors": 2, "frequency_cm-1": 44, "speed_km_per_s": 5.2, "lifetime_ps": 24, "percent_of_heat": 3.4}, {"branch": 3, "at": "q = (1/7, 0, 1/9)", "equivalent_wavevectors": 4, "frequency_cm-1": 60, "speed_km_per_s": 5.5, "lifetime_ps": 11, "percent_of_heat": 2.8}, {"branch": 1, "at": "q = (0, 0, 1/9)", "equivalent_wavevectors": 2, "frequency_cm-1": 19, "speed_km_per_s": 2.9, "lifetime_ps": 86, "percent_of_heat": 2.8}, {"branch": 1, "at": "q = (0, 1/5, 0)", "equivalent_wavevectors": 2, "frequency_cm-1": 24, "speed_km_per_s": 2.9, "lifetime_ps": 55, "percent_of_heat": 2.5}], "heat_capacity_weighted_anharmonic_linewidth_percent_of_frequency": 3.3, "cubic_forces_at_classical_thermal_displacements_percent_of_harmonic": 17, "four_phonon_percent_of_heat_carrying_phonons_scattering": 11, "tunnelling_percent_of_conductivity": 12}, "ground_state": {"method": "r²SCAN", "program": "dft", "energy_above_hull_meV_per_atom": 0, "magnetic_order": "none"}, "notes_on_the_results": {"notes": ["The conductivity would be 12% higher without four-phonon scattering, and unchanged in the relaxation-time approximation.", "Our own correction for the longest sound waves, which phono3py's mesh samples poorly, gives 16% of the conductivity.", "A separate calculation of its harmonic spectrum, by frozen waves, found no imaginary mode at its own wavevectors.", "The remaining notes are on the crystal's structure and ground state.", "Only estimates put some other structures of this formula higher, so one may still be lower. They rest partly on a stored DFT result in the DFT code's r²SCAN, and partly on structures that a learned potential relaxed, and DFT didn't."]}, "run_times": {"this_property": ["Drawing of randomly displaced supercells: 2 s on 4 vCPUs (AMD EPYC).", "r²SCAN single point, 18 runs: from 20 s (60 atoms, 4 k-points) to 3.8 min (100 atoms, 4 k-points) on 4 vCPUs, summing to 17 min.", "r²SCAN single point, 56 runs: from 11 s (80 atoms, 3 k-points) to 74 s (100 atoms, 2×2×2 k-mesh) on 16 vCPUs, summing to 23 min.", "r²SCAN DFPT permittivity and Born charges with their ground state (20 atoms, 36 k-points, 144-point k-mesh for the field's response in a reduced basis): 1.7 min on 16 vCPUs (AMD EPYC).", "phono3py and FourPhonon, phonon Boltzmann transport with three-phonon scattering and randomly sampled four-phonon processes, after a fit of force constants to given forces (20 atoms, 315 three-phonon q-points): 7.5 min on 16 vCPUs (Intel Xeon).", "Together these used 9.8 vCPU-hours."]}}